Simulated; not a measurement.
{"fragment": "CH3CHCHC", "formula": "C4H5", "face": "Mo(110)", "about": "Part of a network of reactions for the thermal atomic layer deposition of Mo on itself. The slab was cut from the crystal at rev-vdW-DF2's lattice (a = 3.149 Å), and is 6.7 Å thick, with its lowest 50% of atoms held. In rev-vdW-DF2's tests of this slab with Cl, CO and an adatom, a finer k-mesh than the energies' moved an energy of adsorption by up to 0.03 eV (1.5%), a wider cell (where the site was the same) by 0.02 eV (0.8%), and more held layers by 0.02 eV (0.9%), where the percentages are of those energies' mean size. ", "method": "Plane-wave PAW DFT. rev-vdW-DF2 made the structures and vibrations, from starts that learned potentials proposed, and r²SCAN+rVV10, optB88-vdW and RPBE are single points on those structures. optB88-vdW is close kin to rev-vdW-DF2, so their agreement shows little, and RPBE has no dispersion, so it binds large fragments too weakly. A star marks what is adsorbed. Each fragment is alone in its cell on a clean face, where a film that grows is crowded and rough. Energies are electronic, with no zero-point energy unless they say so. The slab is Mo64, with its lowest 32 atoms held, in a cell of 1.12 nm² by 25 Å, with a dipole correction. Its k-mesh is 2×2 shifted for structures and 3×3 for energies, which are extrapolated from a Gaussian smearing of 0.2 eV. Each energy had a search for lower electronic states. rev-vdW-DF2's also tested for a magnet, and the other methods have spin only where it found one. Free molecules and solids were relaxed in rev-vdW-DF2 too, in cells and meshes of their own, and each method has one cutoff for them and the slab. Atoms count as bonded within 1.22 times the sum of their covalent radii plus 0.1 Å, and hollows of different stacking aren't told apart. Wavenumbers are with the slab held still, so by the reduced mass the stretch of a bond to one of its atoms is too low, by up to about half where that atom is much the lighter.", "search": "The learned potential PET-MAD relaxed 112 starts, which were made by docking it at random sites. It then tried 64 changes to the lowest. Another learned potential relaxed 144 more starts. DFT relaxed 5 of the proposed structures.", "known_errors": ["Against 9 binding energies of H, O and small molecules on Ru, Rh and Ir, derived from measurements, the mean absolute error was 0.33 eV (29% of the mean size) in rev-vdW-DF2, 0.49 (43%) in r²SCAN+rVV10, 0.33 (29%) in optB88-vdW and 0.29 (25%) in RPBE. In rev-vdW-DF2, all of them were too strong. RPBE's error is mostly that of NH₃ and two alkanes, which it binds too weakly or not at all. In rev-vdW-DF2, 7 differences between them of over 0.2 eV (0.61 on average) were 25% off, and 100% had the right sign. So rev-vdW-DF2 missed our pass mark (0.2 eV and 25%, with differences under 50% off and 85% right in sign). Trends between faces are barely tested. No measured case had a halogen, a precursor or a large ligand, or was on Mo or a compound.", "A random 75 early fragments were searched again, about three times as hard and from another seed. In rev-vdW-DF2 that found a state over 0.1 eV lower (3% of a mean formation energy) in 6 of them, by at most 0.8 eV. The larger ones among them had had about 50 to 65 starts on PET-MAD, where later ones have 112."], "formation_energy_eV": {"reaction": "4 CH4(g) → CH3CHCHC* + 5.5 H2(g)", "rev-vdW-DF2": 2.42, "r²SCAN+rVV10": 2.72, "optB88-vdW": 2.5, "RPBE": 3.9, "range": "1.48 eV, 51% of their mean size (0.30 eV without RPBE)", "signs": "agree"}, "in_rev-vdW-DF2": {"bonded": "C to 3 Mo; C to 1 Mo; C to 2 Mo; H to 1 Mo", "bonds_to_the_slab_Å": {"C1–Mo(s)": [2.07, 2.13, 2.2], "C2–Mo(s)": [2.25], "C4–Mo(s)": [2.33, 2.52], "H5–Mo(s)": [2.04]}, "own_bonds_Å": {"C1–C2": 1.42, "C2–H3": 1.1, "C2–C4": 1.45, "C4–H5": 1.15, "C4–C6": 1.51, "C6–H7": 1.1, "C6–H8": 1.1, "C6–H9": 1.13}, "bader_charge_e": -1.22, "bader_charges_e": {"C1": -0.82, "C2": -0.12, "H3": 0.04, "C4": -0.28, "H5": -0.04, "C6": 0.0, "H7": 0.03, "H8": 0.03, "H9": -0.05}, "work_function_eV": {"clean": 4.84, "with_it": 4.37}, "d_band_centre_of_the_bonded_atoms_when_clean_eV": -0.21, "largest_move_of_a_slab_atom_Å": 0.13, "wavenumbers_cm-1": "103 151 184 237 264 357 372 443 485 572 764 864 985 1012 1038 1131 1184 1252 1319 1357 1377 1463 2404 2629 2938 3013 3016", "poses_and_their_eV_above_it_on_the_structures_mesh": [["C to 3 Mo; C to 1 Mo; C to 2 Mo; H to 1 Mo", 0.0], ["C to 3 Mo; C to 1 Mo; C to 2 Mo; H to 1 Mo", 0.04], ["C to 3 Mo; C to 2 Mo; H to 1 Mo; C to 1 Mo", 0.24], ["C to 3 Mo; C to 1 Mo (×2); C to 2 Mo; H to 1 Mo", 0.3]], "structure_Å": "C1 0.00 0.00 1.37; C2 1.03 0.48 2.22; H3 0.89 1.30 2.93; C4 2.36 -0.06 1.99; H5 2.33 -1.20 2.03; C6 3.53 0.49 2.79; H7 3.83 -0.21 3.59; H8 3.28 1.47 3.22; H9 4.49 0.61 2.21; Mo(s) -0.31 -1.59 0.08; Mo(s) -1.34 1.01 0.07; Mo(s) 1.50 0.94 0.06; Mo(s) 2.51 -1.65 0.05"}, "run_times": ["a search for a fragment's poses with the learned potential PET-MAD (73 atoms): 270 s on 16 vCPUs (AMD EPYC).", "relaxations with a learned potential, and not DFT (73 atoms): 19 s on one shared H100.", "rev-vdW-DF2 relaxation of a slab, 6 runs (64 to 73 atoms): 29 to 189 s each on 16 vCPUs (AMD EPYC).", "rev-vdW-DF2 single point on a slab, with a search for lower electronic states, 3 runs (64 to 73 atoms): 20 to 304 s each on 16 vCPUs (AMD EPYC).", "r²SCAN+rVV10 single point on a slab, with a search for lower electronic states, 2 runs (64 to 73 atoms): 166 to 247 s each on 16 vCPUs (AMD EPYC).", "optB88-vdW single point on a slab, with a search for lower electronic states, 2 runs (64 to 73 atoms): 41 to 93 s each on 16 vCPUs (AMD EPYC).", "RPBE single point on a slab, with a search for lower electronic states, 2 runs (64 to 73 atoms): 45 to 50 s each on 16 vCPUs (AMD EPYC).", "rev-vdW-DF2 force constants of an adsorbate by finite differences in the DFT code, 2 runs (73 atoms): 430 to 554 s each on 16 vCPUs (AMD EPYC)."]}